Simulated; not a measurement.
{"formula": "Pd3Sn", "space_group": "Pm-3m", "property": "relaxed structure and ground state", "method": {"name": "vdW-DF3-opt2", "program": "VASP 6.6.1", "in_general": "The crystal is relaxed with density functional theory in VASP, a plane-wave PAW code, using vdW-DF3-opt2, a nonlocal van der Waals functional, with spin. DFT starts from a learned potential's guess (PET-MAD or PET-OMat) where that lies near the starting structure, and from the starting structure too where the guess goes far. A few collinear magnetic orders are tried wherever a moment survives, and the relaxation keeps the starting symmetry unless such an order lowers it. All this is at 0 K, for perfectly ordered crystals, without zero-point energy, spin–orbit coupling or a Hubbard U. VASP gives the energies, forces and stresses, and our own optimiser moves the atoms and the cell, with the stress corrected for the finite cutoff."}, "values": {"volume_Å3_per_atom": 16.06, "density_g_per_cm3": 11.32, "formation_energy_eV_per_atom": -0.513, "band_gap_eV": 0.0, "magnetic_order": "none"}, "structure": {"cell": {"a": 4.005}, "sites": [["Pd", "3c", 0, 0.5, 0.5], ["Sn", "1a", 0, 0, 0]], "relaxed_in": "vdW-DF3-opt2", "starting_structure": "a measured one from the Crystallography Open Database", "before_relaxation": {"space_group": "Pm-3m", "cell": {"a": 3.967}, "sites": [["Pd", "3c", 0, 0.5, 0.5], ["Sn", "1a", 0, 0, 0]]}}, "measured": ["Measured at an unlisted temperature: a = 3.967 Å (Shelton et al., The Canadian Mineralogist 19, 599, 1981; COD 9004160). The relaxed volume is 2.9% larger."], "notes_on_the_results": {"notes": ["Relaxed Pd₃Sn: space group Pm-3m, 4 atoms in the primitive cell, 16.06 Å³ per atom, 11.32 g/cm³", "Neighbours: Pd has 8 Pd at 2.83 Å and 4 Sn at 2.83 Å [cuboctahedron]. Sn has 12 Pd at 2.83 Å [cuboctahedron].", "Formation energy: −0.513 eV per atom, from fcc Pd (space group Fm-3m, ferromagnetic in vdW-DF3-opt2, unlike the real metal) and white Sn (space group I4_1/amd; vdW-DF3-opt2 puts this form 13 meV per atom lower than grey Sn).", "Magnetism: no moments. No lower state came from starting with parallel spins.", "Band gap (vdW-DF3-opt2): none, as the valence and conduction bands overlap, by at least 0.52 eV. The density of states at the Fermi level, averaged over about 0.1 eV, is 0.22 per eV per atom."]}, "run_times": {"this_calculation": ["VASP, vdW-DF3-opt2 single point, 3 runs (4 atoms, light settings): from 14 s (5×5×5 k-mesh, spin-polarised) to 32 s (500 k-points, spin-polarised) on 16 vCPUs (Intel Xeon), summing to 63 s.", "The learned potential PET-OMat, finite-difference Hessian to precondition DFT's relaxation, 2 runs (4 atoms): 7 to 8 s each on 4 vCPUs (AMD EPYC).", "VASP, vdW-DF3-opt2 relaxation, 2 runs (4 atoms, 3 steps): 51 s (500 k-points) and 85 s (13×13×13 k-mesh) on 16 vCPUs.", "VASP, vdW-DF3-opt2 single point with band energies (4 atoms, 686 k-points, bands at 353 k-points): 1.7 min on 16 vCPUs (AMD EPYC).", "Together these used 82 vCPU-minutes."]}}